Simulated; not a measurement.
{"formula": "Cs2ThCl6", "space_group": "P-3m1", "property": "infrared spectrum", "method": {"name": "r²SCAN+rVV10, from the harmonic vibrations at Γ and the Born charges, with the response to a field in r²SCAN", "program": "dft", "known_error": "In our tests of r²SCAN on 200 measured infrared and Raman lines of 41 crystals, half of the frequencies were within 1.6% and nine in ten within 7%, soft ones worst, but no intensity was compared with a measurement."}, "notes": ["By symmetry, the optical modes are 3A1g + 4Eg, seen in Raman spectra alone; 3A2u + 4Eu, seen in infrared spectra alone; and A1u + A2g, seen in neither.", "Only a few kinds of bond are examined in naming a mode's motion, so it may also stretch others.", "The lines are at their harmonic, transverse frequencies. Stability away from Γ wasn't calculated. Intensities are areas, averaged over directions and for a mole of the formula as it's written. A relative one has the largest as 100, and is null where symmetry forbids the line. Brackets give the direction of the field that is absorbed. Only the main shares of the kinetic energy are given.", "The values leave out spin–orbit coupling.", "The remaining notes are on the crystal's structure and ground state.", "A real form can lie above another if it is made at high pressure or temperature. DFT can also misrank two forms, as r²SCAN puts rutile above anatase, and hcp Co above bcc.", "The gap of a halide in r²SCAN+rVV10 is typically 25 to 35% too narrow, by our tests."], "caution": "The crystal's structure or ground state is in some doubt; see the notes after the results.", "structure": {"cell": {"a": 7.541, "c": 5.972}, "sites": [["Cs", "2d", "1/3", "2/3", 0.2624], ["Th", "1a", 0, 0, 0], ["Cl", "6i", 0.1718, 0.8282, 0.754]], "relaxed_in": "r²SCAN+rVV10", "starting_structure": "a measured one from the Crystallography Open Database"}, "values": {"infrared_active_lines": 7, "strongest_line_cm-1": 260, "its_intensity_km_per_mol": 623, "total_intensity_km_per_mol": 1193, "highest_polar_longitudinal_frequency_cm-1": 298, "lines": [{"frequency_cm-1": 29, "symmetry": "A2g", "relative_intensity": null, "raman_active": false, "kinetic_energy": "Cl 100%", "motion": "turns ThCl₆ groups"}, {"frequency_cm-1": 50, "symmetry": "Eg", "relative_intensity": null, "raman_active": true, "kinetic_energy": "Cs 97%"}, {"frequency_cm-1": 51, "symmetry": "A1g", "relative_intensity": null, "raman_active": true, "kinetic_energy": "Cs 99%"}, {"frequency_cm-1": 58, "symmetry": "A2u (∥ c)", "relative_intensity": 2, "raman_active": false, "kinetic_energy": "Cs 57%, Th 35%"}, {"frequency_cm-1": 59, "symmetry": "Eu (⊥ c)", "relative_intensity": 17, "raman_active": false, "kinetic_energy": "Cs 62%, Cl 21%, Th 16%"}, {"frequency_cm-1": 61, "symmetry": "Eg", "relative_intensity": null, "raman_active": true, "kinetic_energy": "Cl 97%", "motion": "turns ThCl₆ groups"}, {"frequency_cm-1": 88, "symmetry": "A1u", "relative_intensity": null, "raman_active": false, "kinetic_energy": "Cl 100%", "motion": "bends ThCl₆ groups"}, {"frequency_cm-1": 91, "symmetry": "A2u (∥ c)", "relative_intensity": 13, "raman_active": false, "kinetic_energy": "Cl 80%", "motion": "bends ThCl₆ groups"}, {"frequency_cm-1": 97, "symmetry": "Eu (⊥ c)", "relative_intensity": 2, "raman_active": false, "kinetic_energy": "Cl 97%", "motion": "bends ThCl₆ groups"}, {"frequency_cm-1": 105, "symmetry": "Eu (⊥ c)", "relative_intensity": 15, "raman_active": false, "kinetic_energy": "Cl 74%, Th 26%", "motion": "bends ThCl₆ groups"}, {"frequency_cm-1": 117, "symmetry": "Eg", "relative_intensity": null, "raman_active": true, "kinetic_energy": "Cl 100%", "motion": "bends ThCl₆ groups"}, {"frequency_cm-1": 132, "symmetry": "A1g", "relative_intensity": null, "raman_active": true, "kinetic_energy": "Cl 99%", "motion": "bends ThCl₆ groups"}, {"frequency_cm-1": 243, "symmetry": "Eg", "relative_intensity": null, "raman_active": true, "kinetic_energy": "Cl 100%", "motion": "stretches Th–Cl antisymmetrically"}, {"frequency_cm-1": 260, "symmetry": "Eu (⊥ c)", "relative_intensity": 100, "raman_active": false, "kinetic_energy": "Cl 78%, Th 22%", "motion": "stretches Th–Cl antisymmetrically"}, {"frequency_cm-1": 267, "symmetry": "A2u (∥ c)", "relative_intensity": 42, "raman_active": false, "kinetic_energy": "Cl 82%, Th 18%", "motion": "stretches Th–Cl antisymmetrically"}, {"frequency_cm-1": 306, "symmetry": "A1g", "relative_intensity": null, "raman_active": true, "kinetic_energy": "Cl 100%", "motion": "stretches Th–Cl symmetrically"}]}, "ground_state": {"method": "r²SCAN+rVV10", "program": "dft", "energy_above_hull_meV_per_atom": 14, "magnetic_order": "none"}, "notes_on_the_results": {"notes": ["The Born charges, as means over directions and each element's atoms, are 1.37 for Cs, 4.33 for Th and −1.18 for Cl. A line's dipole needn't follow from the mean Born charges, since their principal values run from −2.05 to −0.71 for Cl.", "The remaining notes are on the crystal's structure and ground state.", "The crystal lies 14 meV per atom above another structure of this formula, one from our own calculations in space group C2/c."]}, "run_times": {"this_property": ["r²SCAN+rVV10 finite-difference Γ-point phonons with their ground state (9 atoms, 36 k-points): 28 s on 16 vCPUs (AMD EPYC).", "r²SCAN DFPT permittivity and Born charges with their ground state (9 atoms, 36 k-points, further k-points of its own for the field's response): 19 s on 4 vCPUs (AMD EPYC).", "Together these used 8.7 vCPU-minutes."]}}